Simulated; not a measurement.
{"material": "amorphous SiO₂/largely crystalline HfO₂ with an oxide layer of 75% Y and 25% Rb", "family": "dipole layers between amorphous silica and largely crystalline hafnia", "design": {"dopant": "Y", "codopant": "Rb", "share": 25}, "added_cations_1e14_per_cm2": {"Rb": 1.81, "Y": 5.44}, "method": "Learned potentials made this structure. NEP89 quenched the two films, and PET-MAD relaxed them, and then, with every mass set to 25 u, melted the middle of the stack at 5000 K, held it at 3200 K for 4.5 ps, cooled it to 1400 K in 9 ps and then to 100 K, and relaxed it. r²SCAN at 500 eV (PAW, Γ point, dipole correction) then relaxed it for up to 12 steps, towards 0.12 eV/Å. Atoms tagged 0 stayed where the potentials put them, and those tagged 2 moved as one body. The undoped stacks' and crystalline oxides' values were calculated beforehand in the DFT code, with the same PAW files. A threshold shift is the vacuum step of a blank, which is the same stack with a layer of HfO₂, less this stack's.", "check_against_measurements": "This method missed its check: for six elements, differences between mean shifts were 0.32 V off, where 0.25 was allowed and predicting no change gives 0.44. That supports a large change's direction, and not its size. The other quantities are unchecked. No measured shift was compared for Rb. Measured with Y alone, in other stacks: −0.14 V for 0.1 nm of its oxide, and −0.22 V for 0.7 nm (Zheng et al., IEEE Transactions on Electron Devices, 2022).", "limits": "There is no silicon channel, gate metal or fixed charge, and the layer was put at the interface by hand. The potentials have no explicit long-range electrostatics. PET-MAD's energies favour large dipoles more than r²SCAN's do, so it probably exaggerates differences between layers. The slab's free faces can set its gap. The melt's height is fixed by an assumed volume for each oxide, which the added thickness mostly repeats.", "note": "This is one small glass. Its step scatters from glass to glass by 0.6 to 1.2 V, depending on the layer, so only the mean of many is a prediction. A state's shares are as the DFT code divides it among the atoms, and another division would give other shares.", "zero_of_the_shifts": "The blank only adds HfO₂ to HfO₂, which should shift nothing, yet its vacuum step lies 0.26 ± 0.05 V from that of the stack with no layer, for an unknown cause. So the zero of these shifts is unsure by about that much, and those from the blank were mostly more negative than the measured ones.", "threshold_shift_of_all_cells_V": {"mean": -1.014, "standard_error": 0.09, "cells": 125, "mean_from_the_stack_with_no_layer": -0.749}, "r2SCAN": {"vacuum_step_hafnia_less_silica_eV": -1.214, "slab_gap_eV": 4.201, "highest_filled_state_shares": {"Si": 0.0, "O": 0.95, "Hf": 0.05, "Y": 0.0, "Rb": 0.0}, "lowest_empty_state_shares": {"Si": 0.01, "O": 0.39, "Hf": 0.56, "Y": 0.04, "Rb": 0.0}, "threshold_shift_V": -0.294, "largest_force_left_eV_per_angstrom": 0.098, "dopants": {"Rb": {"effective_coordination_number": 7.51, "oxygen_bond_angstrom": 3.001, "share_of_its_oxygens_on_Si": 1.0, "share_of_its_oxygens_on_Hf": 0.47}, "Y": {"effective_coordination_number": 5.39, "oxygen_bond_angstrom": 2.297, "share_of_its_oxygens_on_Si": 0.71, "share_of_its_oxygens_on_Hf": 0.57}}, "Si_O_Si_bridges": 35, "oxygens_on_one_Si": 26, "O_O_bonds": 0}, "structure_from_the_learned_potentials": {"cell_angstrom": [10.5, 10.5, 29.0], "elements": "Si O O O O O O Si O Si O O Si O Si Si O O O O O O O Si O Si Si Si O Si O O Si O Si O O O Si Si O O O O O O Si Si O O O O O O Si Si O O O O O Si Si O O O O Si O Si O Si O Hf Hf O Hf Hf Hf O O Hf Hf O O Hf Hf O Hf O O O O O O O Hf O Hf Hf O O O Hf O O O O O O Hf O O Hf O O O Hf O O O Hf O O O Hf O Hf O O O O O O O Hf Hf O Hf Hf O O O O Y O O O O O O O Y Y Y O Y O Rb Y Rb O", "tags": "000101010101000101100110101010011100000101101001111000110010110010111110122221212221221211212122211112212211221111111222222112211121212112212111111111111111111111", "positions_angstrom": [[4.192, 7.309, 6.139], [10.113, 2.678, 6.815], [5.676, 0.878, 5.017], [6.44, 6.005, 15.802], [7.445, 2.252, 6.522], [4.48, 0.535, 11.34], [2.158, 2.069, 6.294], [5.532, 9.813, 13.888], [2.629, 6.923, 5.912], [3.042, 2.635, 15.406], [1.363, 6.406, 8.24], [2.856, 8.245, 10.028], [7.486, 5.762, 8.473], [6.693, 7.176, 8.36], [5.198, 10.013, 5.836], [8.269, 0.312, 9.622], [8.448, 8.192, 6.272], [7.44, 5.328, 10.039], [6.08, 0.612, 14.73], [10.499, 6.681, 5.872], [5.989, 3.708, 5.149], [2.372, 2.374, 10.944], [0.364, 8.445, 9.772], [3.377, 1.341, 7.089], [1.191, 9.973, 11.814], [1.363, 6.176, 6.612], [7.243, 5.604, 17.184], [5.959, 2.256, 5.899], [6.2, 9.511, 12.434], [1.162, 3.162, 6.975], [6.44, 9.789, 6.857], [7.166, 6.612, 13.377], [1.618, 7.337, 9.578], [9.292, 10.375, 10.816], [8.837, 1.728, 7.12], [5.156, 6.067, 5.78], [8.263, 9.516, 8.676], [6.666, 4.734, 7.519], [5.213, 7.354, 8.977], [1.326, 7.647, 14.96], [4.788, 8.552, 5.233], [4.187, 6.734, 12.178], [4.67, 6.066, 9.783], [4.737, 2.256, 6.999], [8.997, 3.418, 15.212], [1.644, 3.34, 8.531], [6.424, 5.077, 5.925], [9.235, 1.912, 15.826], [4.536, 3.028, 16.078], [4.066, 4.343, 11.374], [9.646, 6.939, 19.102], [8.926, 6.031, 7.79], [8.643, 1.626, 8.727], [3.774, 10.405, 6.505], [3.524, 5.846, 10.994], [7.008, 7.209, 14.846], [4.245, 7.67, 7.737], [7.83, 5.786, 5.425], [5.446, 8.694, 10.021], [1.404, 4.589, 6.289], [1.262, 5.177, 18.093], [0.378, 9.976, 10.447], [8.938, 6.659, 6.279], [8.978, 0.225, 6.507], [5.9, 3.287, 12.953], [2.813, 1.052, 8.586], [1.945, 6.04, 10.65], [1.859, 1.976, 9.481], [0.651, 0.873, 9.618], [5.694, 10.028, 10.924], [3.942, 9.759, 13.962], [8.029, 9.513, 7.065], [5.802, 2.015, 19.04], [9.505, 1.336, 23.556], [4.258, 9.17, 22.455], [0.759, 7.731, 23.98], [6.006, 1.335, 23.557], [2.628, 6.622, 17.306], [9.505, 6.586, 23.555], [4.48, 9.104, 20.293], [2.507, 8.053, 22.163], [7.755, 9.173, 22.458], [2.507, 6.583, 23.552], [1.316, 8.009, 17.978], [0.753, 5.29, 23.922], [0.756, 3.919, 22.454], [9.57, 5.165, 19.82], [7.751, 5.292, 23.929], [6.118, 10.467, 19.722], [2.829, 6.732, 19.749], [7.758, 2.485, 23.982], [9.005, 0.691, 14.84], [6.007, 2.805, 22.167], [8.86, 5.735, 16.839], [7.758, 7.734, 23.983], [4.256, 7.731, 23.981], [7.755, 3.922, 22.457], [0.711, 9.167, 20.363], [4.676, 3.435, 18.199], [1.578, 1.446, 17.942], [7.57, 9.164, 20.299], [2.507, 2.803, 22.162], [4.254, 2.482, 23.981], [4.069, 2.443, 12.053], [7.752, 0.043, 23.931], [9.494, 0.084, 21.971], [0.323, 8.729, 15.586], [2.74, 10.382, 18.339], [0.759, 2.481, 23.98], [2.502, 0.079, 21.97], [0.099, 4.371, 16.566], [4.079, 5.329, 17.961], [9.518, 3.756, 18.265], [2.494, 8.77, 19.54], [3.986, 8.002, 17.966], [7.963, 1.712, 16.882], [1.41, 7.548, 13.39], [0.757, 9.169, 22.454], [9.505, 8.057, 22.167], [6.002, 0.082, 21.971], [0.753, 0.04, 23.924], [4.256, 3.92, 22.454], [2.503, 5.328, 21.97], [9.083, 9.398, 17.842], [2.72, 1.202, 16.131], [6.007, 6.583, 23.556], [6.0, 5.332, 21.969], [2.465, 4.78, 19.802], [0.099, 1.03, 19.107], [0.697, 4.122, 20.409], [4.257, 0.04, 23.926], [7.865, 4.105, 20.248], [6.008, 8.056, 22.168], [2.751, 2.909, 18.602], [9.494, 5.332, 21.97], [7.821, 2.707, 18.783], [9.458, 10.05, 19.766], [9.506, 2.807, 22.167], [2.507, 1.334, 23.554], [9.884, 7.67, 17.181], [4.256, 5.289, 23.925], [6.83, 6.486, 18.441], [7.971, 1.014, 19.748], [4.367, 4.234, 20.221], [2.89, 8.666, 12.249], [5.89, 10.04, 17.753], [6.826, 0.509, 10.311], [1.952, 3.786, 15.739], [0.78, 6.286, 15.841], [6.703, 4.044, 17.435], [6.008, 8.575, 14.925], [3.198, 2.42, 13.799], [6.491, 2.829, 14.971], [3.916, 9.663, 16.519], [7.584, 9.994, 16.296], [2.849, 7.76, 15.613], [5.177, 6.796, 19.704], [8.267, 7.934, 15.607], [0.182, 1.953, 12.701], [6.188, 5.363, 11.823], [9.326, 8.544, 12.925], [0.17, 2.136, 16.55]]}, "structure_after_r2SCAN": {"cell_angstrom": [10.5, 10.5, 29.0], "elements": "Si O O O O O O Si O Si O O Si O Si Si O O O O O O O Si O Si Si Si O Si O O Si O Si O O O Si Si O O O O O O Si Si O O O O O O Si Si O O O O O Si Si O O O O Si O Si O Si O Hf Hf O Hf Hf Hf O O Hf Hf O O Hf Hf O Hf O O O O O O O Hf O Hf Hf O O O Hf O O O O O O Hf O O Hf O O O Hf O O O Hf O O O Hf O Hf O O O O O O O Hf Hf O Hf Hf O O O O Y O O O O O O O Y Y Y O Y O Rb Y Rb O", "tags": "000101010101000101100110101010011100000101101001111000110010110010111110122221212221221211212122211112212211221111111222222112211121212112212111111111111111111111", "positions_angstrom": [[4.192, 7.309, 6.139], [10.113, 2.678, 6.815], [5.676, 0.878, 5.017], [6.276, 5.516, 15.571], [7.445, 2.252, 6.522], [4.445, 0.438, 11.281], [2.158, 2.069, 6.294], [5.443, 9.474, 13.803], [2.629, 6.923, 5.912], [2.87, 2.123, 15.255], [1.363, 6.406, 8.24], [2.835, 8.222, 10.006], [7.486, 5.762, 8.473], [6.693, 7.176, 8.36], [5.198, 10.013, 5.836], [8.26, 0.31, 9.625], [8.448, 8.192, 6.272], [7.46, 5.263, 10.006], [5.972, 0.226, 14.694], [10.499, 6.681, 5.872], [5.989, 3.708, 5.149], [2.246, 2.304, 10.932], [0.327, 8.389, 9.79], [3.377, 1.341, 7.089], [1.156, 9.907, 11.813], [1.363, 6.176, 6.612], [7.066, 5.04, 16.947], [5.959, 2.256, 5.899], [6.153, 9.348, 12.356], [1.162, 3.162, 6.975], [6.44, 9.789, 6.857], [7.13, 6.286, 13.206], [1.6, 7.31, 9.574], [9.279, 10.371, 10.818], [8.837, 1.728, 7.12], [5.156, 6.067, 5.78], [8.263, 9.516, 8.676], [6.666, 4.734, 7.519], [5.213, 7.354, 8.977], [1.128, 7.157, 14.787], [4.788, 8.552, 5.233], [4.132, 6.575, 12.163], [4.678, 6.036, 9.753], [4.737, 2.256, 6.999], [8.77, 2.831, 14.989], [1.644, 3.34, 8.531], [6.424, 5.077, 5.925], [9.061, 1.346, 15.627], [4.328, 2.515, 15.958], [4.021, 4.206, 11.232], [9.459, 6.323, 18.9], [8.926, 6.031, 7.79], [8.643, 1.626, 8.727], [3.774, 10.405, 6.505], [3.515, 5.733, 10.933], [6.875, 6.774, 14.691], [4.245, 7.67, 7.737], [7.83, 5.786, 5.425], [5.43, 8.672, 9.965], [1.404, 4.589, 6.289], [1.096, 4.588, 17.853], [0.351, 9.932, 10.444], [8.938, 6.659, 6.279], [8.978, 0.225, 6.507], [5.786, 3.027, 12.844], [2.813, 1.052, 8.586], [1.94, 6.0, 10.613], [1.796, 1.936, 9.449], [0.63, 0.781, 9.536], [5.676, 9.963, 10.888], [3.855, 9.39, 13.891], [8.029, 9.513, 7.065], [5.612, 1.419, 18.817], [9.266, 0.683, 23.347], [4.018, 8.516, 22.246], [0.519, 7.077, 23.77], [5.766, 0.681, 23.348], [2.468, 6.03, 17.067], [9.266, 5.932, 23.346], [4.259, 8.496, 20.086], [2.268, 7.4, 21.954], [7.515, 8.519, 22.249], [2.267, 5.929, 23.343], [1.149, 7.366, 17.794], [0.513, 4.636, 23.713], [0.517, 3.266, 22.244], [9.32, 4.569, 19.639], [7.512, 4.639, 23.72], [5.914, 9.88, 19.544], [2.656, 6.133, 19.563], [7.518, 1.831, 23.773], [8.887, 0.077, 14.706], [5.767, 2.152, 21.958], [8.676, 5.163, 16.587], [7.518, 7.08, 23.774], [4.016, 7.077, 23.772], [7.515, 3.269, 22.247], [0.486, 8.546, 20.156], [4.474, 2.86, 18.048], [1.372, 0.85, 17.739], [7.348, 8.557, 20.091], [2.267, 2.149, 21.952], [4.014, 1.828, 23.772], [3.992, 2.285, 11.952], [7.512, -0.61, 23.722], [9.255, -0.57, 21.762], [0.164, 8.227, 15.486], [2.503, 9.771, 18.128], [0.519, 1.828, 23.771], [2.262, -0.575, 21.761], [-0.093, 3.829, 16.378], [3.91, 4.761, 17.798], [9.294, 3.213, 18.069], [2.271, 8.155, 19.34], [3.799, 7.412, 17.756], [7.824, 1.159, 16.718], [1.189, 7.213, 13.211], [0.517, 8.516, 22.245], [9.265, 7.404, 21.958], [5.762, -0.572, 21.762], [0.513, -0.614, 23.715], [4.016, 3.266, 22.245], [2.263, 4.675, 21.76], [8.925, 8.825, 17.693], [2.522, 0.673, 15.928], [5.767, 5.929, 23.346], [5.761, 4.678, 21.76], [2.244, 4.194, 19.599], [-0.112, 0.475, 18.922], [0.466, 3.544, 20.194], [4.017, -0.614, 23.717], [7.621, 3.486, 20.052], [5.768, 7.402, 21.958], [2.542, 2.316, 18.378], [9.254, 4.679, 21.761], [7.625, 2.11, 18.582], [9.259, 9.485, 19.588], [9.266, 2.153, 21.958], [2.267, 0.68, 23.345], [9.704, 7.102, 17.01], [4.016, 4.635, 23.716], [6.665, 5.881, 18.233], [7.757, 0.427, 19.571], [4.114, 3.571, 20.04], [2.72, 8.418, 12.241], [5.695, 9.443, 17.586], [6.809, 0.474, 10.312], [1.748, 3.262, 15.504], [0.599, 5.755, 15.603], [6.526, 3.476, 17.17], [5.904, 8.156, 14.751], [3.131, 2.002, 13.661], [6.33, 2.434, 14.864], [3.745, 9.111, 16.349], [7.433, 9.477, 16.178], [2.672, 7.226, 15.403], [4.987, 6.264, 19.465], [8.111, 7.427, 15.515], [0.167, 1.88, 12.757], [6.155, 5.091, 11.702], [9.179, 8.38, 12.822], [-0.017, 1.618, 16.363]]}, "run_times": ["melt and quench of 2 cells with the learned potential PET-MAD, 64 runs (162 atoms): 2,376 to 4,956 s each on 4 vCPUs (AMD EPYC, Intel Xeon).", "r²SCAN relaxation, 126 runs (162 atoms): 130 to 880 s each on 16 vCPUs (AMD EPYC, Intel Xeon).", "HSE06 single point, 4 runs (162 atoms): 788 to 1,684 s each on 16 vCPUs (Intel Xeon)."]}